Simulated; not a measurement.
{"formula": "Tm5NiPb3", "space_group": "P6_3/mcm", "property": "Bader charges", "method": {"name": "r²SCAN, with Bader's analysis of the density", "program": "our DFT code", "known_error": "In our tests on ten compounds of lanthanides with 4f in the core, our DFT code's charge on the lanthanide was 0.03 to 0.08 e higher than VASP's, and no other element's differed by more."}, "notes": ["Sites are numbered by element in the order of the structure's list, and are given only where an element's atoms differ by 0.05 e or more.", "A Bader charge is not an oxidation state: in a salt it's usually smaller, and in an alloy it also counts how the atoms share the space.", "Our own script averages the atoms' charges, and gives any maximum of the density on a bond between two like atoms of a non-metal or metalloid to those atoms.", "Electrons between the atoms, as in an electride, count as an atom's unless the density has a maximum there.", "The values leave out spin–orbit coupling.", "The remaining notes are on the crystal's structure and ground state.", "Tm is calculated as trivalent, with its 4f electrons held in the core, so their moment and levels are left out. Its PAW file is pslibrary's, regenerated with an added f projector that was set by agreement with VASP.", "The ground state's values with spin–orbit coupling are our DFT code's without it, plus the changes that VASP finds in r²SCAN, since our DFT code can't add it with our PAW files that hold 4f electrons in the core."], "structure": {"cell": {"a": 8.968, "c": 6.6}, "sites": [["Tm", "4d", "1/3", "2/3", 0], ["Tm", "6g", 0.2357, 0, 0.25], ["Ni", "2b", 0, 0, 0], ["Pb", "6g", 0.5998, 0, 0.25]], "relaxed_in": "r²SCAN", "starting_structure": "a calculated one from the Materials Project"}, "values": {"mean_charges_e": {"Tm": 1.44, "Ni": -1.61, "Pb": -1.86}, "charges_of_unlike_sites_e": {"Tm1": 1.36, "Tm2": 1.49}, "mean_basin_volumes_Å3": {"Tm": 18.0, "Ni": 22.8, "Pb": 39.0}}, "ground_state": {"method": "r²SCAN", "program": "our DFT code", "energy_above_hull_meV_per_atom": 8, "magnetic_order_without_4f_moments": "none"}, "run_times": {"this_property": ["Our DFT code, r²SCAN single point with Bader charges (18 atoms, 288 k-points): 27 s on 16 vCPUs (AMD EPYC)."]}}